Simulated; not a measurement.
{"formula": "PbMn3Br8", "space_group": "R-3m", "property": "refractive index and optical absorption", "method": {"name": "r²SCAN+U+rVV10 by independent particles, moved to HSE06's gap, without excitons, local fields, phonons or spin–orbit coupling", "program": "dft", "known_error": "We have no test on magnets, and in our tests on 54 other crystals with direct gaps over 1.2 eV, it missed the refractive index measured below the gap by 3% on average."}, "notes": ["In a magnet one shift for all transitions is crude, and those within an ion's own shell, which colour many such crystals, are missing. Local fields would lower the index and the absorption most for light polarised perpendicular to its layers. In our tests on four layered semiconductors, that index less the one within the layers was 0.2 to 0.6 too high, so a large birefringence may be half the real one, and a small one many times too small or of the wrong sign. If p, d or f levels of Pb form a band edge, spin–orbit coupling mixes them, which can brighten a weak or forbidden transition, though not one that parity forbids, and can shrink the spread between polarisations.", "Spin–orbit coupling, which is left out, narrows the band gap by an estimated 0.39 eV, and may move the onsets by as much.", "The onsets share the error of HSE06's gap. In our tests on 44 magnetic insulators of 3d metals, HSE06 missed the measured gap, mostly an edge of absorption, by 0.7 eV on average, and was usually too wide.", "The remaining notes are on the crystal's structure and ground state.", "In our tests on five chlorides and bromides, the gap in r²SCAN with a U was up to 1.5 eV too narrow.", "With spin–orbit coupling a gap in r²SCAN+U+rVV10 is usually too narrow, so it needn't be nearer the real one than the gap without.", "r²SCAN+U+rVV10 can choose the wrong magnetic order, or give one to a crystal that really has none."], "structure": {"cell": {"a": 8.039, "c": 18.783}, "sites": [["Pb", "3a", 0, 0, 0], ["Mn", "9e", 0.5, 0, 0], ["Br", "6c", 0, 0, 0.2535], ["Br", "18h", 0.1521, 0.8479, 0.5841]], "relaxed_in": "r²SCAN+U+rVV10 (U = 1.7 eV on Mn)", "starting_structure": "a calculated one from the Alexandria database"}, "values": {"refractive_index_at_long_wavelengths": 2.02, "electronic_permittivity": 4.07, "refractive_index_at_589_nm": 2.08, "refractive_index_at_589_nm_by_polarisation": {"across c": 2.11, "along c": 2.02}, "birefringence_at_long_wavelengths": 0.075, "birefringence_at_589_nm": 0.086, "abbe_number": 23, "onset_of_direct_absorption_at_1_per_μm_eV": 4.46, "onset_above_band_gap_eV": 0.41, "onset_of_direct_absorption_at_10_per_μm_eV": 4.85, "direct_absorption_at_589_nm_per_μm": 0, "efficiency_of_an_ideal_solar_cell_0.5_μm_thick_by_direct_absorption_percent": 0.0}, "ground_state": {"method": "r²SCAN+U+rVV10", "program": "dft", "energy_above_hull_meV_per_atom": 38, "magnetic_order": "antiferromagnetic"}, "notes_on_the_results": {"notes": ["Every transition is moved up by 0.57 eV, which makes the least direct gap 4.20 eV, as in HSE06. The band gap in HSE06 is 4.05 eV, and without phonons nothing is absorbed between the two.", "The transition across r²SCAN+U+rVV10's least direct gap is forbidden or nearly so: its Kane energy 2|p|²/m is under 0.01 eV. The first transition at that point whose mean Kane energy is 1 eV or more lies 0.68 eV higher.", "Some polarisation reaches 1 per μm at 4.45 eV, and at 4.58 eV all of them do, a spread of 0.13 eV. By axis, it is first reached at 4.45 eV across c and 4.58 eV along c.", "Up to 11 eV, the mean ε₂, smoothed by 0.1 eV, has peaks of 6.0 at 6.3 eV, 4.2 at 9.0 eV and 4.2 at 10.6 eV.", "The remaining notes are on the crystal's structure and ground state.", "The crystal's relaxation began in space group C2/m with 12 atoms in the primitive cell, and ended within 0.03 Å of the higher symmetry of space group R-3m."]}, "run_times": {"this_property": ["HSE06 single point with band energies (24 atoms, 16 k-points, bands at 3 k-points, spin-polarised): 64 s on 32 vCPUs (Intel Xeon).", "r²SCAN+U+rVV10 single point with independent-particle optics (24 atoms, 64 k-points, 268 bands, k·p interpolation between the k-points, spin-polarised): 47 s on 16 vCPUs (AMD EPYC).", "r²SCAN+U+rVV10 single point with independent-particle optics (24 atoms, 64 k-points, 1 k-point for the optics, 90 empty bands, spin-polarised): 25 s on 16 vCPUs (AMD EPYC).", "Together these used 53 vCPU-minutes."]}}